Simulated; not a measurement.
{"formula": "SrAg2In5", "space_group": "Immm", "property": "electric field gradients and quadrupole couplings", "method": {"name": "r²SCAN", "program": "dft", "known_error": "In our tests on 74 crystals, 83 quadrupole couplings of various elements lay typically 10% from the measured ones, and within 25% four times in five, though small ones can be far off."}, "notes": ["The gradients are for atoms at rest. Vzz is the tensor's principal value of largest size. A coupling is the size of eQVzz/h, for the isotope's tabulated quadrupole moment Q (Stone, IAEA, INDC(NDS)-0833, 2021). A site's number counts its element's sites in the structure's order.", "Spin–orbit coupling is left out, which can move the gradients at and beside In. In our tests it moved some heavy elements' by next to nothing, and Bi's in Bi₂Se₃ by over half."], "caution": "Some of these results are doubtful; see the notes after them.", "values": {"sites": {"Sr": {"Vzz_1e21_V_per_m2": 2.68, "asymmetry": 0.24, "isotope": "87Sr", "quadrupole_coupling_size_MHz": 19.8, "highest_NQR_line_MHz": 3.28}, "Ag": {"Vzz_1e21_V_per_m2": 2.67, "asymmetry": 0.97}, "In1": {"Vzz_1e21_V_per_m2": -5.09, "asymmetry": 0.61, "Vzz_axis": "along c (towards a neighbouring Ag)", "isotope": "115In", "quadrupole_coupling_size_MHz": 94.9, "highest_NQR_line_MHz": 15.3}, "In2": {"Vzz_1e21_V_per_m2": -8.57, "asymmetry": 0.03, "Vzz_axis": "along b", "isotope": "115In", "quadrupole_coupling_size_MHz": 160, "highest_NQR_line_MHz": 26.7}}}, "structure": {"cell": {"a": 4.453, "b": 8.169, "c": 11.058}, "sites": [["Sr", "2a", 0, 0, 0], ["Ag", "4j", 0.5, 0, 0.2439], ["In", "2d", 0.5, 0, 0.5], ["In", "8l", 0, 0.1913, 0.3548]], "relaxed_in": "r²SCAN", "starting_structure": "a calculated one from the Alexandria database"}, "ground_state": {"method": "r²SCAN", "program": "dft", "energy_above_hull_meV_per_atom": 21, "magnetic_order": "none"}, "notes_on_the_results": {"notes": ["By Löwdin's projections, In1's p orbital along the axis of Vzz holds 0.79 electrons, and the two across it 0.67 each on average; In2's p orbital along the axis of Vzz holds 0.80 electrons, and the two across it 0.67 each on average. These counts move charge from anions to cations, so they compare only between sites with like neighbours, and to about 0.03 electron. In our tests an imbalance of under 0.2 electron followed the gradient poorly.", "At Sr and Ag, a coarser mesh of k-points may change the gradient by up to a quarter, or by 0.04 × 10²¹ V/m² where it is small.", "Where the asymmetry is near 1, Vzz's sign and axis say little."]}, "run_times": {"this_property": ["r²SCAN single point with electric field gradients, 2 runs (8 atoms): 13 s (1,080 k-points) and 19 s (2,160 k-points) on 16 vCPUs (AMD EPYC).", "r²SCAN single point (8 atoms, 540 k-points): 31 s on 4 vCPUs (AMD EPYC).", "Together these used 11 vCPU-minutes."]}}